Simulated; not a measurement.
{"formula": "C11H15BO3", "space_group": "P-1", "property": "refractive index and optical absorption", "method": {"name": "r²SCAN+rVV10 by independent particles, moved to HSE06's gap, without excitons, local fields, phonons or spin–orbit coupling", "program": "dft", "known_error": "In our tests on three crystals of molecules or rare-gas atoms the refractive index was 6 to 9% too high, partly because their relaxed cells are denser than the measured ones."}, "notes": ["Local fields, which are strong in a molecule or a molecular ion, would lower the index most along its bonds, and can halve the birefringence, though they hardly changed a carbonate's.", "The onsets rest on HSE06's gap, which is too narrow in such crystals, and leave out excitons, which lower a real edge and so take back much of that error, or reverse it. In our two tests, that gap lay 0.3 and 0.4 eV above the measured edge of absorption.", "Coordinates of k are in the reciprocal axes of the conventional cell.", "The remaining notes are on the crystal's structure and ground state.", "In a crystal of molecules, the gap in r²SCAN+rVV10 was typically 35 to 45% narrower than by G₀W₀ in our tests."], "structure": {"cell": {"a": 7.617, "b": 8.328, "c": 8.529, "alpha": 78.83, "beta": 69.42, "gamma": 79.79}, "sites": [["C", "2i", 0.0403, 0.3003, 0.1754], ["C", "2i", 0.078, 0.4515, 0.2249], ["C", "2i", 0.0785, 0.7409, 0.3356], ["C", "2i", 0.0912, 0.4467, 0.717], ["C", "2i", 0.095, 0.2991, 0.6597], ["C", "2i", 0.1719, 0.7055, 0.7362], ["C", "2i", 0.2479, 0.4935, 0.2215], ["C", "2i", 0.2474, 0.6399, 0.2778], ["C", "2i", 0.2533, 0.5241, 0.7225], ["C", "2i", 0.2567, 0.7985, 0.8227], ["C", "2i", 0.3074, 0.0981, 0.0959], ["H", "2i", 0.0737, 0.3119, 0.0376], ["H", "2i", 0.0809, 0.8553, 0.3776], ["H", "2i", 0.1873, 0.7693, 0.6079], ["H", "2i", 0.1775, 0.9208, 0.8378], ["H", "2i", 0.2091, 0.1154, 0.4064], ["H", "2i", 0.2711, 0.0765, -0.0108], ["H", "2i", 0.2504, 0.7337, 0.9487], ["H", "2i", 0.2939, 0.467, 0.8342], ["H", "2i", 0.3777, 0.6749, 0.2783], ["H", "2i", 0.3792, 0.4135, 0.1781], ["H", "2i", 0.3729, -0.0163, 0.1492], ["H", "2i", 0.38, 0.5095, 0.6125], ["H", "2i", 0.4077, 0.1898, 0.0505], ["H", "2i", 0.4034, 0.8158, 0.7491], ["H", "2i", 0.4694, 0.9128, 0.4032], ["B", "2i", 0.28, 0.1813, 0.5894], ["O", "2i", 0.142, 0.1496, 0.227], ["O", "2i", 0.2958, 0.0817, 0.4725], ["O", "2i", 0.4286, 0.1716, 0.6455]], "relaxed_in": "r²SCAN+rVV10", "starting_structure": "a measured one from the Crystallography Open Database"}, "values": {"refractive_index_at_long_wavelengths": 1.71, "electronic_permittivity": 2.91, "refractive_index_at_589_nm": 1.74, "refractive_index_at_589_nm_by_polarisation": {"at 36° from c": 1.57, "at 38° from a": 1.8, "at 52° from a": 1.83}, "birefringence_at_long_wavelengths": 0.23, "birefringence_at_589_nm": 0.26, "abbe_number": 29, "onset_of_direct_absorption_at_1_per_μm_eV": 4.86, "onset_above_band_gap_eV": 0.45, "onset_of_direct_absorption_at_10_per_μm_eV": 4.98, "direct_absorption_at_589_nm_per_μm": 0, "efficiency_of_an_ideal_solar_cell_0.5_μm_thick_by_direct_absorption_percent": 0.0}, "ground_state": {"method": "r²SCAN+rVV10", "program": "dft", "energy_above_hull_meV_per_atom": 150, "magnetic_order": "none"}, "notes_on_the_results": {"notes": ["Every transition is moved up by 0.75 eV, which makes the least direct gap 4.50 eV, as in HSE06. The band gap in HSE06 is 4.41 eV, and without phonons nothing is absorbed between the two.", "The transition across r²SCAN+rVV10's least direct gap, at the zone-boundary point k = (0, 0.5, 0), is forbidden or nearly so: its Kane energy 2|p|²/m is under 0.01 eV. The first transition at that point whose mean Kane energy is 1 eV or more lies 0.70 eV higher.", "Direct absorption that is under 1 per μm, but can still matter in a thick piece, begins at the least direct gap of 4.50 eV.", "Some polarisation reaches 1 per μm at 4.75 eV, and at 5.32 eV all of them do, a spread of 0.56 eV. The first polarisation lies at 39° from b and the last at 33° from c, 87° apart. In between, the strongest absorption falls back to 0.82 per μm, at 4.83 eV.", "Up to 11 eV, the mean ε₂, smoothed by 0.1 eV, has peaks of 2.9 at 5.2 eV and 4.2 at 5.7 eV.", "The remaining notes are on the crystal's structure and ground state.", "Its volume ends 9% smaller than in the measured structure from which it began. The calculation leaves out thermal and zero-point expansion."]}, "run_times": {"this_property": ["HSE06 single point with band energies (60 atoms, 12 k-points, bands at 6 k-points): 15 s on 16 vCPUs (AMD EPYC).", "r²SCAN+rVV10 single point with independent-particle optics (60 atoms, 36 k-points, 210 bands, k·p interpolation between the k-points): 31 s on 16 vCPUs (AMD EPYC).", "r²SCAN+rVV10 single point with independent-particle optics (60 atoms, 36 k-points, 1 k-point for the optics, 86 empty bands): 23 s on 16 vCPUs (AMD EPYC).", "Together these used 18 vCPU-minutes."]}}